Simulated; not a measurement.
{"formula": "Na3Li3In2F12", "space_group": "Ia-3d", "property": "relaxed structure and formation energy", "method": {"name": "r²SCAN", "program": "dft", "known_error": "On oxides and halides in our tests, it missed measured formation enthalpies by 0.07 eV per atom and volumes by 1% on average. Its competing phases and elements may have used any of our builds. Put on one zero, their energies agreed within 0.13 meV per atom in nine of ten, but about one magnetic run in fifty ended in another state."}, "notes": ["The hull is built from a list of measured and predicted phases of these elements, in the same method. Most of those were relaxed by a learned potential and then loosely by DFT, which in a few left the potential's cell as it was.", "The formation energy is relative to bcc Na, bcc Li, tetragonal In and F₂ molecules.", "Our list of phases has no other structure of this formula, so none was compared.", "The gap of a halide in r²SCAN is typically 25 to 35% too narrow, by our tests."], "structure": {"cell": {"a": 12.599}, "sites": [["Na", "24c", 0.125, 0, 0.25], ["Li", "24d", 0.375, 0, 0.25], ["In", "16a", 0, 0, 0], ["F", "96h", 0.0305, 0.055, 0.6524]], "relaxed_in": "r²SCAN", "before_relaxation": {"source": "a measured one from the Crystallography Open Database", "space_group": "Ia-3d", "cell": {"a": 12.693}, "sites": [["Na", "24c", 0.125, 0, 0.25], ["Li", "24d", 0.375, 0, 0.25], ["In", "16a", 0, 0, 0], ["F", "96h", 0.0349, 0.0507, 0.6422]]}}, "values": {"formation_energy_eV_per_atom": -3.001, "energy_above_hull_meV_per_atom": 0, "cohesive_energy_eV_per_atom": 4.17, "band_gap_eV": 6.28, "gap_is_direct": true, "least_direct_gap_eV": 6.28, "density_g_per_cm3": 3.64, "volume_Å3_per_atom": 12.5, "magnetic_order": "none", "dimensions_of_bonding": 3, "is_polar": false, "nearest_neighbours_Å": {"Li–F": 1.85, "In–F": 2.08, "Na–F": 2.41}, "neighbours": {"Na": "8 F (4 at 2.41 and 4 at 2.51 Å)", "Li": "4 F at 1.85 Å [LiF₄ tetrahedron, angles 100 to 115°]", "In": "6 F at 2.08 Å [InF₆ octahedron, angles 86 to 94°]", "F": "1 Li at 1.85 Å, 1 In at 2.08 Å and 2 Na at 2.41 and 2.51 Å"}, "shortest_distances_of_other_pairs_Å": {"Na–Li": 3.15, "Na–In": 3.52, "Li–In": 3.52, "Na–Na": 3.86, "Li–Li": 3.86}, "lowest_mixture_of_other_formulas": [{"formula": "NaInF4", "space_group": "P2_1", "share_of_atoms": 0.45, "formation_energy_eV_per_atom": -2.9, "structure_is_from": "our own calculations"}, {"formula": "LiF", "space_group": "Fm-3m", "share_of_atoms": 0.3, "formation_energy_eV_per_atom": -3.171, "structure_is_from": "the Materials Project"}, {"formula": "Na3InF6", "space_group": "P2_1/c", "share_of_atoms": 0.25, "formation_energy_eV_per_atom": -2.945, "structure_is_from": "the Materials Project"}], "energy_above_that_mixture_meV_per_atom": -8}, "measured": ["Measured at an unlisted temperature: a = 12.693 Å (Comptes Rendus Hebdomadaires des Seances de l'Academie des Sciences, Serie C, Sciences Chimiques 269, 1120, 1969; COD 1000177). The relaxed volume is 2.2% smaller. In the measured cell, the relaxed fractional coordinates put every atom within 0.16 Å of its measured place. One In atom's 6 nearest F in the measured crystal lie at a mean of 1.97 Å, and in the relaxed one the same atoms lie at a mean of 2.08 Å. Either the calculation or the measurement may be at fault, since published coordinates are often much less sure than the cell.", "Measured: volume 12.78 Å³/atom (diffraction)."], "notes_on_the_results": {"notes": ["DFT reaches this structure both by itself and after a learned potential has taken the relaxation's first steps. No distortion of lower symmetry was looked for, except any that an order of spins or orbitals brings, so the crystal may be unstable against one.", "Through its 8 F, Na shares edges with 4 Na, 2 Li and 4 In, and corners with 4 Li. Through its 4 F, Li shares edges with 2 Na, and corners with 4 Na and 4 In. Through its 6 F, In shares edges with 6 Na, and corners with 6 Li.", "The relaxed crystal is itself among the listed phases, one from the Materials Project, and the Materials Project or the COD lists a sample in its space group.", "No moments survive from a start with parallel spins.", "The band gap is direct, at Γ."]}, "run_times": {"relaxation_and_ground_state": ["The learned potential PET-MAD, first guess at the structure, which DFT may not use (80 atoms): 19 s on 4 vCPUs (AMD EPYC).", "r²SCAN single point, 3 runs (80 atoms): from 45 s (3×3×3 k-mesh, spin-polarised) to 53 s (4×4×4 k-mesh) on 4 vCPUs, summing to 2.4 min.", "r²SCAN relaxation (80 atoms, 3×3×3 k-mesh, 4 steps): 57 s on 16 vCPUs (AMD EPYC).", "r²SCAN relaxation (80 atoms, 2×2×2 k-mesh, 6 steps): 71 s on 4 vCPUs (Intel Xeon 6975P-C).", "r²SCAN single point with band energies (80 atoms, 3×3×3 k-mesh, bands at 8 k-points): 73 s on 4 vCPUs (Intel Xeon Platinum 8375C).", "r²SCAN single point with band energies (80 atoms, 3×3×3 k-mesh, bands at 2 k-points): 10 s on 16 vCPUs (AMD EPYC).", "Together these used 38 vCPU-minutes."]}}